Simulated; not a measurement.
{"material": "amorphous SiO₂/largely crystalline HfO₂ with an oxide layer of 50% Ag and 50% Ba", "family": "dipole layers between amorphous silica and largely crystalline hafnia", "design": {"dopant": "Ag", "codopant": "Ba", "share": 50}, "added_cations_1e14_per_cm2": {"Ag": 3.63, "Ba": 3.63}, "method": "Learned potentials made this structure. NEP89 quenched the two films, and PET-MAD relaxed them, and then, with every mass set to 25 u, melted the middle of the stack at 5000 K, held it at 3200 K for 4.5 ps, cooled it to 1400 K in 9 ps and then to 100 K, and relaxed it. r²SCAN at 500 eV (PAW, Γ point, dipole correction) then relaxed it for up to 12 steps, towards 0.12 eV/Å. Atoms tagged 0 stayed where the potentials put them, and those tagged 2 moved as one body. The undoped stacks' and crystalline oxides' values were calculated beforehand in the DFT code, with the same PAW files. A threshold shift is the vacuum step of a blank, which is the same stack with a layer of HfO₂, less this stack's.", "check_against_measurements": "This method missed its check: for six elements, differences between mean shifts were 0.32 V off, where 0.25 was allowed and predicting no change gives 0.44. That supports a large change's direction, and not its size. The other quantities are unchecked. No measured shift was compared for Ag. No measured shift was compared for Ba.", "limits": "There is no silicon channel, gate metal or fixed charge, and the layer was put at the interface by hand. The potentials have no explicit long-range electrostatics. PET-MAD's energies favour large dipoles more than r²SCAN's do, so it probably exaggerates differences between layers. The slab's free faces can set its gap. The melt's height is fixed by an assumed volume for each oxide, which the added thickness mostly repeats.", "note": "This is one small glass. Its step scatters from glass to glass by 0.6 to 1.2 V, depending on the layer, so only the mean of many is a prediction. A state's shares are as the DFT code divides it among the atoms, and another division would give other shares.", "zero_of_the_shifts": "The blank only adds HfO₂ to HfO₂, which should shift nothing, yet its vacuum step lies 0.26 ± 0.05 V from that of the stack with no layer, for an unknown cause. So the zero of these shifts is unsure by about that much, and those from the blank were mostly more negative than the measured ones.", "threshold_shift_of_all_cells_V": {"mean": -1.157, "standard_error": 0.089, "cells": 121, "mean_from_the_stack_with_no_layer": -0.899}, "r2SCAN": {"vacuum_step_hafnia_less_silica_eV": 0.076, "slab_gap_eV": 2.856, "highest_filled_state_shares": {"O": 0.51, "Si": 0.0, "Hf": 0.03, "Ag": 0.44, "Ba": 0.01}, "lowest_empty_state_shares": {"O": 0.51, "Si": 0.05, "Hf": 0.05, "Ag": 0.35, "Ba": 0.04}, "threshold_shift_V": -1.366, "largest_force_left_eV_per_angstrom": 0.035, "dopants": {"Ag": {"effective_coordination_number": 2.41, "oxygen_bond_angstrom": 2.215, "share_of_its_oxygens_on_Si": 0.22, "share_of_its_oxygens_on_Hf": 0.78}, "Ba": {"effective_coordination_number": 6.18, "oxygen_bond_angstrom": 2.756, "share_of_its_oxygens_on_Si": 0.16, "share_of_its_oxygens_on_Hf": 0.84}}, "Si_O_Si_bridges": 46, "oxygens_on_one_Si": 4, "O_O_bonds": 0}, "structure_from_the_learned_potentials": {"cell_angstrom": [10.5, 10.5, 29.0], "elements": "O Si O Si O O O Si Si Si Si O O O O O O O Si O O O O O O O O Si Si O O O Si Si Si Si O O O O O Si O Si Si O O Si O O O Si Si Si O O Si O O O O O O O O O O Si Si O O Si O O O Hf Hf O O O O Hf Hf O O Hf O O O Hf Hf O Hf O O O O O O Hf Hf Hf O Hf Hf O O O O O O O O O Hf Hf Hf O O O O Hf Hf O O O Hf O O Hf O Hf Hf O Hf O O O O Hf O O O O Ag Ag Ba Ba O Ba O O Ba O O O Ag Ag", "tags": "00011100100010000111001100100010110000110000111000011111110011111011111012211122112222122111112111222211121111111112222122222211112121212212222211111111111111", "positions_angstrom": [[5.39, 8.342, 5.764], [2.246, 3.444, 5.848], [2.34, 6.485, 7.832], [3.579, 8.954, 10.868], [9.128, 5.142, 10.686], [6.373, 9.238, 13.094], [1.194, 2.421, 5.131], [0.856, 8.887, 6.347], [7.778, 4.461, 10.033], [4.861, 2.137, 6.463], [2.404, 6.354, 6.203], [0.125, 1.775, 7.456], [9.608, 9.577, 10.336], [1.341, 10.381, 5.909], [5.27, 7.155, 8.08], [6.27, 3.005, 6.475], [5.158, 4.375, 8.323], [3.236, 3.718, 9.832], [1.953, 1.113, 11.05], [5.569, 6.724, 12.686], [3.773, 2.955, 5.556], [7.704, 4.504, 8.359], [8.816, 10.412, 12.698], [4.041, 4.696, 12.089], [3.962, 6.274, 5.834], [1.108, 8.76, 7.944], [2.476, 8.047, 10.085], [6.443, 4.4, 7.328], [5.823, 9.786, 6.378], [7.312, 9.922, 5.789], [7.307, 0.4, 10.08], [1.628, 7.661, 5.608], [5.674, 5.174, 12.161], [6.808, 1.721, 10.852], [0.986, 2.712, 8.436], [5.941, 8.342, 8.936], [6.418, 5.698, 6.336], [5.719, 9.681, 8.007], [3.132, 0.019, 10.792], [10.423, 8.362, 12.601], [4.353, 1.982, 8.014], [0.433, 1.247, 5.952], [5.031, 0.62, 5.904], [8.786, 10.09, 6.342], [10.071, 9.745, 11.894], [5.038, 8.622, 10.249], [3.781, 8.609, 12.464], [1.553, 7.498, 8.846], [9.752, 8.802, 6.079], [9.444, 0.815, 5.49], [1.853, 4.984, 5.513], [2.789, 3.932, 11.372], [0.181, 5.115, 10.16], [5.138, 8.163, 13.295], [0.768, 0.381, 11.895], [2.478, 2.41, 11.94], [7.313, 0.053, 13.329], [5.428, 2.372, 10.306], [0.121, 3.906, 9.083], [8.699, 10.322, 7.957], [7.509, 8.348, 9.328], [6.451, 5.16, 10.697], [6.463, 4.317, 13.23], [0.408, 6.585, 9.531], [1.452, 1.702, 9.63], [2.088, 3.343, 7.447], [1.357, 4.774, 11.282], [8.303, 9.796, 9.419], [4.554, 3.112, 9.138], [7.897, 2.924, 10.628], [6.714, 1.32, 12.434], [5.295, 6.881, 6.478], [7.552, 0.466, 14.866], [7.746, 0.595, 23.865], [7.418, 9.345, 22.052], [5.115, 5.873, 19.608], [5.078, 2.43, 19.567], [0.984, 7.629, 20.148], [10.186, 0.6, 23.814], [4.889, 9.351, 21.856], [0.28, 9.7, 17.808], [0.937, 4.929, 15.831], [1.055, 4.095, 22.341], [2.495, 4.093, 23.867], [4.936, 7.599, 23.814], [8.891, 5.845, 23.441], [6.223, 4.105, 20.244], [7.746, 4.095, 23.869], [2.168, 2.345, 22.053], [2.434, 2.225, 15.226], [6.087, 7.827, 16.506], [5.734, 0.487, 20.172], [8.741, 6.148, 16.713], [5.648, 9.12, 18.05], [2.496, 0.594, 23.867], [9.35, 4.499, 15.799], [8.851, 5.33, 18.554], [2.363, 6.018, 15.022], [7.418, 2.346, 22.054], [3.64, 5.844, 23.442], [3.641, 9.343, 23.441], [6.305, 4.096, 22.342], [9.002, 7.731, 19.713], [10.334, 6.006, 19.694], [10.367, 9.35, 19.765], [2.168, 9.345, 22.052], [0.925, 0.497, 20.192], [7.937, 8.171, 17.305], [5.572, 6.272, 17.58], [3.757, 7.312, 19.522], [2.515, 3.72, 16.588], [0.797, 4.253, 20.229], [6.212, 7.693, 20.235], [10.421, 6.876, 16.091], [4.466, 9.172, 19.766], [1.054, 0.595, 22.341], [8.892, 2.345, 23.442], [10.186, 4.1, 23.811], [10.14, 2.352, 21.857], [8.628, 10.414, 19.478], [7.746, 7.595, 23.866], [1.056, 7.595, 22.339], [8.891, 9.345, 23.441], [2.495, 7.593, 23.865], [10.14, 9.354, 21.855], [10.139, 5.854, 21.855], [7.476, 8.887, 19.151], [4.264, 2.39, 14.75], [2.116, 0.586, 16.214], [2.022, 3.766, 18.675], [2.168, 5.843, 22.052], [1.686, 0.733, 18.194], [6.305, 7.595, 22.341], [3.865, 4.375, 19.276], [6.305, 0.594, 22.34], [3.188, 1.993, 18.876], [7.418, 5.844, 22.055], [10.187, 7.6, 23.812], [1.117, 5.499, 17.966], [3.641, 2.344, 23.443], [4.89, 2.35, 21.858], [4.936, 4.099, 23.814], [4.936, 0.596, 23.813], [4.889, 5.853, 21.857], [5.848, 1.602, 16.126], [1.442, 7.2, 13.551], [2.196, 7.9, 17.115], [8.759, 2.582, 19.385], [0.935, 3.349, 14.49], [4.812, 4.796, 15.303], [0.61, 2.437, 18.075], [4.843, 8.075, 14.897], [8.744, 3.143, 13.773], [2.963, 9.769, 18.752], [6.27, 2.395, 18.074], [7.295, 6.638, 15.347], [8.863, 7.551, 13.97], [9.191, 10.158, 16.264]]}, "structure_after_r2SCAN": {"cell_angstrom": [10.5, 10.5, 29.0], "elements": "O Si O Si O O O Si Si Si Si O O O O O O O Si O O O O O O O O Si Si O O O Si Si Si Si O O O O O Si O Si Si O O Si O O O Si Si Si O O Si O O O O O O O O O O Si Si O O Si O O O Hf Hf O O O O Hf Hf O O Hf O O O Hf Hf O Hf O O O O O O Hf Hf Hf O Hf Hf O O O O O O O O O Hf Hf Hf O O O O Hf Hf O O O Hf O O Hf O Hf Hf O Hf O O O O Hf O O O O Ag Ag Ba Ba O Ba O O Ba O O O Ag Ag", "tags": "00011100100010000111001100100010110000110000111000011111110011111011111012211122112222122111112111222211121111111112222122222211112121212212222211111111111111", "positions_angstrom": [[5.39, 8.342, 5.764], [2.246, 3.444, 5.848], [2.34, 6.485, 7.832], [3.557, 8.998, 10.816], [9.11, 5.162, 10.663], [6.34, 9.243, 12.975], [1.194, 2.421, 5.131], [0.856, 8.887, 6.347], [7.761, 4.475, 10.032], [4.861, 2.137, 6.463], [2.404, 6.354, 6.203], [0.125, 1.775, 7.456], [9.599, 9.678, 10.295], [1.341, 10.381, 5.909], [5.27, 7.155, 8.08], [6.27, 3.005, 6.475], [5.158, 4.375, 8.323], [3.188, 3.707, 9.796], [1.935, 1.13, 11.034], [5.497, 6.776, 12.561], [3.773, 2.955, 5.556], [7.704, 4.504, 8.359], [8.764, 10.482, 12.638], [4.01, 4.73, 12.014], [3.962, 6.274, 5.834], [1.108, 8.76, 7.944], [2.466, 8.06, 10.062], [6.443, 4.4, 7.328], [5.823, 9.786, 6.378], [7.312, 9.922, 5.789], [7.254, 0.435, 10.028], [1.628, 7.661, 5.608], [5.632, 5.216, 12.105], [6.765, 1.746, 10.823], [0.986, 2.712, 8.436], [5.941, 8.342, 8.936], [6.418, 5.698, 6.336], [5.719, 9.681, 8.007], [3.117, 0.061, 10.718], [10.352, 8.399, 12.487], [4.353, 1.982, 8.014], [0.433, 1.247, 5.952], [5.031, 0.62, 5.904], [8.786, 10.09, 6.342], [10.028, 9.812, 11.858], [5.017, 8.648, 10.219], [3.721, 8.682, 12.398], [1.553, 7.498, 8.846], [9.752, 8.802, 6.079], [9.444, 0.815, 5.49], [1.853, 4.984, 5.513], [2.756, 3.958, 11.339], [0.159, 5.13, 10.144], [5.077, 8.205, 13.189], [0.761, 0.407, 11.892], [2.442, 2.435, 11.922], [7.245, 0.069, 13.262], [5.392, 2.411, 10.297], [0.121, 3.906, 9.083], [8.699, 10.322, 7.957], [7.504, 8.368, 9.337], [6.433, 5.195, 10.65], [6.405, 4.356, 13.172], [0.386, 6.594, 9.496], [1.429, 1.698, 9.616], [2.088, 3.343, 7.447], [1.344, 4.81, 11.242], [8.272, 9.832, 9.415], [4.524, 3.124, 9.129], [7.869, 2.937, 10.614], [6.626, 1.328, 12.381], [5.295, 6.881, 6.478], [7.436, 0.491, 14.791], [7.564, 0.731, 23.567], [7.236, 9.481, 21.753], [4.924, 5.994, 19.352], [4.896, 2.566, 19.277], [0.838, 7.754, 19.847], [10.005, 0.736, 23.516], [4.707, 9.487, 21.557], [0.214, 9.737, 17.525], [0.806, 5.026, 15.527], [0.874, 4.231, 22.042], [2.313, 4.23, 23.568], [4.754, 7.735, 23.515], [8.71, 5.981, 23.142], [6.03, 4.236, 19.948], [7.564, 4.231, 23.571], [1.987, 2.481, 21.754], [2.243, 2.309, 14.827], [5.98, 7.91, 16.314], [5.584, 0.628, 19.876], [8.633, 6.26, 16.456], [5.542, 9.251, 17.776], [2.314, 0.73, 23.568], [9.231, 4.578, 15.604], [8.701, 5.468, 18.297], [2.325, 6.074, 14.794], [7.236, 2.482, 21.755], [3.458, 5.98, 23.143], [3.459, 9.479, 23.142], [6.124, 4.232, 22.043], [8.848, 7.859, 19.478], [10.187, 6.135, 19.425], [10.231, 9.472, 19.474], [1.986, 9.481, 21.754], [0.8, 0.605, 19.876], [7.831, 8.243, 17.079], [5.432, 6.364, 17.353], [3.593, 7.465, 19.205], [2.319, 3.748, 16.258], [0.639, 4.378, 19.932], [6.034, 7.821, 19.949], [10.301, 6.974, 15.748], [4.318, 9.314, 19.463], [0.873, 0.731, 22.043], [8.71, 2.481, 23.144], [10.005, 4.236, 23.512], [9.959, 2.488, 21.558], [8.507, 10.545, 19.122], [7.565, 7.731, 23.568], [0.874, 7.731, 22.04], [8.709, 9.481, 23.143], [2.314, 7.729, 23.566], [9.958, 9.49, 21.556], [9.957, 5.99, 21.557], [7.34, 9.015, 18.912], [4.094, 2.432, 14.407], [1.868, 0.723, 15.855], [1.832, 3.866, 18.373], [1.986, 5.979, 21.754], [1.536, 0.85, 17.869], [6.123, 7.731, 22.042], [3.689, 4.514, 18.913], [6.123, 0.73, 22.042], [3.015, 2.124, 18.57], [7.236, 5.98, 21.756], [10.005, 7.736, 23.513], [0.96, 5.608, 17.656], [3.459, 2.48, 23.144], [4.709, 2.487, 21.56], [4.754, 4.235, 23.515], [4.755, 0.732, 23.514], [4.707, 5.99, 21.558], [5.446, 1.67, 15.944], [1.386, 7.26, 13.366], [2.11, 7.984, 16.841], [8.597, 2.72, 19.098], [0.758, 3.498, 14.133], [4.688, 4.806, 15.231], [0.419, 2.537, 17.792], [4.711, 8.155, 14.757], [8.603, 3.081, 13.754], [2.893, 9.938, 18.361], [6.101, 2.528, 17.788], [7.146, 6.69, 15.126], [8.743, 7.53, 13.755], [9.113, 10.192, 16.055]]}, "run_times": ["melt and quench of 2 cells with the learned potential PET-MAD, 64 runs (158 atoms): 1,926 to 5,491 s each on 4 vCPUs (AMD EPYC, Intel Xeon).", "r²SCAN relaxation, 122 runs (158 atoms): 113 to 1,238 s each on 16 vCPUs (AMD EPYC, Intel Xeon).", "HSE06 single point, 3 runs (158 atoms): 436 to 869 s each on 16 vCPUs (AMD EPYC, Intel Xeon)."]}